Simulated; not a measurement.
{"formula": "BaCu2Ga5", "space_group": "Immm", "property": "orbital make-up of the electronic states", "method": {"name": "r²SCAN, with Löwdin's projections of the states", "program": "our DFT code", "known_error": "In our tests on 61 crystals, our DFT code and VASP agreed within 0.05 eV on a centre and 1 point on a share nine times in ten, but another choice of orbitals often changes a share by 10 to 60% of itself, and typically moves a centre by 0.1 eV, or by 0.3 for an early metal's d and 0.7 for a metal's p."}, "notes": ["Our DFT code projects the states on free atoms' orbitals, made orthogonal by Löwdin's method, and our own script averages over energy, so counts and shares are approximate.", "A shell's centre is the mean energy of the middle 80% of its filled states, over all its element's atoms, and its marks are the means around their 10% and 90% points. Its count includes its share of the bonds, so a formally empty shell has one too.", "Energies are from the Fermi level, and states are counted down to −12 eV, or −17 for Ba 5p, Ga 4s and Ga 4p. A shell may have gaps between its marks, so its centre is a mean and needn't be a level. Weight in a distant band can pull a mark far out, and the centre too.", "Densities of states are of both spins, and are converged to about 5%, except beside narrow peaks and in dips. Those at the Fermi level are averaged over about 0.1 eV, so beside a steep edge they take in its tail.", "The rest of the states lies in shells that aren't named, such as most elements' outer s, or in no orbital, as between the atoms. Most metals' empty p shells aren't projected on, so their neighbours' counts and shares take in part of that weight.", "The empty d shell of Ba is projected on for the shares, and not for the counts.", "The d shell of Ba is wide enough to take in part of the neighbours' states, so its weight at the Fermi level can be too high.", "These states are calculated without spin–orbit coupling, which would split Ba 5p."], "values": {"filled_shells": {"Ba 5p": {"electrons_per_atom": 5.9, "centre_eV": -13.51, "lower_mark_eV": -13.7, "upper_mark_eV": -11.9}, "Cu 3d": {"electrons_per_atom": 9.7, "centre_eV": -3.73, "lower_mark_eV": -4.6, "upper_mark_eV": -2.8}, "Ga 4s": {"electrons_per_atom": 1.2, "centre_eV": -6.16, "lower_mark_eV": -9.7, "upper_mark_eV": -1.8}, "Ga 4p": {"electrons_per_atom": 2.3, "centre_eV": -3.5, "lower_mark_eV": -8.8, "upper_mark_eV": -0.7}}, "states_at_the_fermi_level_per_eV_per_atom": 0.33, "mean_states_per_eV_per_atom_in_ranges_from_the_fermi_level": {"−1.5 to 0 eV": 0.36, "−0.3 to 0 eV": 0.32, "0 to 0.3 eV": 0.31, "0 to 1.5 eV": 0.27}, "shares_at_the_fermi_level_percent": {"Ga 4p": 55, "Ga 4s": 16, "Ba 5d": 14, "Cu 3d": 9, "the rest": 6}, "states_at_the_fermi_level_per_eV_per_atom_of_its_element": {"Ba 5d": 0.36, "Cu 3d": 0.12, "Ga 4s": 0.086, "Ga 4p": 0.29}}, "structure": {"cell": {"a": 4.163, "b": 7.118, "c": 10.1}, "sites": [["Ba", "2a", 0, 0, 0], ["Cu", "4j", 0.5, 0, 0.2656], ["Ga", "2d", 0.5, 0, 0.5], ["Ga", "8l", 0, 0.1871, 0.3452]], "relaxed_in": "r²SCAN", "starting_structure": "a calculated one from the Alexandria database"}, "ground_state": {"method": "r²SCAN", "program": "our DFT code", "energy_above_hull_meV_per_atom": 66, "magnetic_order": "none"}, "notes_on_the_results": {"notes": ["Within 1.5 eV of the Fermi level the density of states, per eV and atom and averaged over about 0.1 eV, is highest (0.59) at the lower end of that range. Within 1.5 eV of the Fermi level it is lowest (0.23) at +1.15 eV.", "The remaining notes are on the crystal's structure and ground state.", "The crystal's relaxation began in space group C2/m with 8 atoms in the primitive cell, and ended within 0.03 Å of the higher symmetry of space group Immm."]}, "run_times": {"this_property": ["Our DFT code, r²SCAN single point with density of states, 2 runs (8 atoms, 9×9×9 k-mesh, 17×17×17 k-mesh for the density of states): 39 to 40 s each on 16 vCPUs (AMD EPYC).", "Of these, the runs added for the analysis of the shells (methods run: r²SCAN) used 11 vCPU-minutes.", "Of these, the runs added for the analysis of the Fermi level (methods run: r²SCAN) used 10 vCPU-minutes.", "A calculation may also rest on runs that weren't added for it."]}}